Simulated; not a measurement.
{"formula": "Cu6OF11", "space_group": "P1", "property": "band gap", "method": {"name": "HSE06, without phonons or spin–orbit coupling", "program": "dft", "known_error": "In our tests on nine magnetic oxides of copper, HSE06's gap was always wider than the measured one, by 1.4 eV on average."}, "notes": ["Whether the gap is direct is left open, since the calculated cell is nearly 3 copies of a smaller one, whose bands it folds together.", "HSE06 can hold up moments and open a false gap in a compound of more than divalent copper that is really a metal.", "The remaining notes are on the crystal's structure and ground state.", "Without a U, r²SCAN can turn an insulating oxide or halide with moments into a metal.", "r²SCAN can give a metal moments that are too large, or that the real one lacks, and can choose the wrong order."], "caution": "The crystal's structure or ground state is in some doubt; see the notes after the results.", "structure": {"cell": {"a": 3.235, "b": 6.376, "c": 10.297, "alpha": 108.02, "beta": 93.79, "gamma": 93.58}, "sites": [["Cu", "1a", 0, 0, 0], ["Cu", "1a", 0.0038, 0.3339, 0.6645], ["Cu", "1a", 0.4979, 0.8354, 0.6655], ["Cu", "1a", 0.5026, 0.4996, 0.9986], ["Cu", "1a", 0.516, 0.1456, 0.3313], ["Cu", "1a", 0.9948, 0.6795, 0.3322], ["O", "1a", 0.0081, 0.9641, 0.3228], ["F", "1a", 0.0393, 0.6275, 0.6592], ["F", "1a", 0.0423, 0.2927, 0.9925], ["F", "1a", 0.4487, 0.7494, 0.4699], ["F", "1a", 0.4619, 0.4087, 0.8024], ["F", "1a", 0.4645, 0.0755, 0.135], ["F", "1a", 0.5461, 0.2589, 0.5266], ["F", "1a", 0.5423, 0.9237, 0.8611], ["F", "1a", 0.5403, 0.5904, 0.1944], ["F", "1a", 0.9594, 0.0417, 0.6721], ["F", "1a", 0.9632, 0.7047, 1.003], ["F", "1a", 0.9846, 0.3761, 0.3351]], "relaxed_in": "r²SCAN", "starting_structure": "a calculated one from the Materials Project"}, "values": {"band_gap_eV": 1.88, "gap_type": null, "least_direct_gap_eV": null}, "ground_state": {"method": "r²SCAN", "program": "dft", "energy_above_hull_meV_per_atom": 44, "band_gap_eV": 0.0, "magnetic_order": "ferrimagnetic", "kind_of_order_is_decided_in_this_method": false}, "notes_on_the_results": {"notes": ["The structure was relaxed as a metal's, since r²SCAN leaves it no gap.", "The remaining notes are on the crystal's structure and ground state.", "Another structure of this formula, one from the Materials Project in space group P1 too but with its atoms arranged differently, lies 5 meV per atom below the crystal.", "The magnetic order is undecided, since the lowest states are too close to rank with confidence.", "The gap depends on the order: in r²SCAN and on the same k-points, another state, with opposed spins and no net moment, has a gap of 0.23 eV.", "Against the structure on which the magnetic orders were first compared, the lowest one's relaxation strains the crystal by up to 1.1% and shifts atoms by up to 0.14 Å."]}, "run_times": {"this_property": ["HSE06 single point with band energies (18 atoms, 96 k-points, bands at 3 k-points, spin-polarised): 7.8 min on 16 vCPUs (Intel Xeon)."]}}